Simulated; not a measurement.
{"formula": "V4OF11", "space_group": "P1", "property": "effective masses", "method": {"name": "r²SCAN+U without spin–orbit coupling or phonons, as the bare bands' conductivity masses, averaged over each edge's carriers at 300 K", "program": "The DFT code and BoltzTraP2 26.3.1"}, "notes": ["A carrier's mass is the harmonic mean over directions.", "The distance to the next band is the least at one k-point, among the states within 0.1 eV of the edge.", "A density-of-states mass is that of one band with both spins which would hold as many carriers.", "The moments are held in their order, which a real crystal may have lost at 300 K. Another order, even of nearly the same energy, can halve or double a heavy mass.", "Values are capped at 50 mₑ. A heavier mass is only rough, and the interpolation's noise can make it far too light.", "The calculated cell is nearly 4 copies of a smaller one. That folds the bands, so the next band can be the same one, brought from another wavevector.", "These masses can depend strongly on the U, and with the same U two codes differed by a quarter in one of our tests. Real carriers in such a crystal may hop as small polarons, which are left out.", "The remaining notes are on the crystal's structure and ground state.", "In our tests on five chlorides and bromides, the gap in r²SCAN with a U was up to 1.5 eV too narrow. We have tested no fluoride, whose gap may be several eV too narrow.", "r²SCAN+U can choose the wrong magnetic order, or give one to a crystal that really has none."], "caution": "Some of these results are doubtful; see the notes after them.", "structure": {"cell": {"a": 5.064, "b": 5.336, "c": 17.003, "alpha": 88.67, "beta": 81.93, "gamma": 61.59}, "sites": [["V", "1a", 0, 0, 0], ["V", "1a", -0.0009, 0.4947, 0.4983], ["V", "1a", 0.2327, 0.3501, 0.1201], ["V", "1a", 0.2509, 0.8719, 0.6254], ["V", "1a", 0.4951, 0.7387, 0.2459], ["V", "1a", 0.5039, 0.2601, 0.7575], ["V", "1a", 0.7439, 0.6185, 0.872], ["V", "1a", 0.7475, 0.1165, 0.3719], ["O", "1a", 0.0838, 0.1678, 0.0841], ["O", "1a", 0.5637, 0.411, 0.8313], ["F", "1a", 0.016, 0.1856, 0.5626], ["F", "1a", -0.0135, 0.8023, 0.4333], ["F", "1a", 0.0069, 0.6917, 0.0636], ["F", "1a", 0.0673, 0.9576, 0.2778], ["F", "1a", 0.0616, 0.4629, 0.7824], ["F", "1a", 0.0658, 0.6648, 0.5899], ["F", "1a", 0.4309, 0.7784, 0.9632], ["F", "1a", 0.4244, 0.5688, 0.1564], ["F", "1a", 0.4234, 0.0856, 0.6648], ["F", "1a", 0.4271, 0.2813, 0.4655], ["F", "1a", 0.4891, 0.0526, 0.1844], ["F", "1a", 0.5073, 0.4283, 0.31], ["F", "1a", 0.5011, 0.938, 0.8129], ["F", "1a", 0.4941, 0.5434, 0.6822], ["F", "1a", 0.5725, 0.7126, 0.5313], ["F", "1a", 0.5644, 0.9015, 0.3383], ["F", "1a", 0.5683, 0.2226, 0.0324], ["F", "1a", 0.9262, 0.8414, 0.9093], ["F", "1a", 0.9326, 0.3258, 0.4052], ["F", "1a", 0.9331, 0.5205, 0.2134], ["F", "1a", 0.9229, 0.0175, 0.7174], ["F", "1a", 0.9842, 0.3108, 0.9335]], "relaxed_in": "r²SCAN+U (U = 1 eV on V)", "starting_structure": "a calculated one from the Materials Project"}, "values": {"electron_mass_mₑ": 9.3, "electron_masses_by_direction_mₑ": {"at 2° from a": 3.4, "at 4° from the normal to the ac plane": 32, "normal to the ab plane": "over 50"}, "electron_density_of_states_mass_mₑ": 4.6, "effective_density_of_conduction_states_at_300_K_per_cm3": 2.5e+20, "distance_to_the_next_conduction_band_of_its_spin_eV": 0.21, "distance_to_the_conduction_bottom_of_the_other_spin_eV": 1.16, "hole_mass_mₑ": 11, "hole_masses_by_direction_mₑ": {"along a": 5.2, "at 3° from the normal to the ac plane": 11, "normal to the ab plane": "over 50"}, "hole_density_of_states_mass_mₑ": 4.2, "effective_density_of_valence_states_at_300_K_per_cm3": 2.2e+20, "distance_to_the_next_valence_band_of_its_spin_eV": 0.09, "distance_to_the_valence_top_of_the_other_spin_eV": "over 3"}, "ground_state": {"method": "r²SCAN+U", "program": "dft", "energy_above_hull_meV_per_atom": 2, "magnetic_order": "ferromagnetic", "kind_of_order_is_decided_in_this_method": false}, "notes_on_the_results": {"notes": ["Electrons: 3.42 mₑ at 2° from a, 31.7 at 4° from the normal to the ac plane and 53000 normal to the ab plane, with a harmonic mean of 9.26. Their density-of-states mass, that of one band with both spins which would hold as many carriers as all their valleys do, is 4.64 mₑ. At the edge's own wavevector, the next band of its spin lies 0.32 eV higher. Among the states within 0.1 eV of the edge, that vertical distance falls to about 0.21 eV. The other spin's edge lies about 1.16 eV higher.", "Holes: 5.19 mₑ along a, 10.7 at 3° from the normal to the ac plane and 11000 normal to the ab plane, with a harmonic mean of 10.5. Their density-of-states mass, that of one band with both spins which would hold as many carriers as all their valleys do, is 4.21 mₑ. At the edge's own wavevector, the next band of its spin lies 0.23 eV lower. Among the states within 0.1 eV of the edge, that vertical distance falls to about 0.09 eV. The other spin's edge lies about 3.16 eV lower.", "The gap of these bands, 0.76 eV, is well under HSE06's, 2.43, but HSE06 can overstate the gaps of such compounds, so either may be the nearer.", "The remaining notes are on the crystal's structure and ground state.", "The magnetic order is undecided, since the lowest states are too close to rank with confidence."], "on_the_method": {"known_error": "We have no test on magnets or on bands as narrow as its electrons' and holes', whose masses depend strongly on the functional and the U, and whose real carriers often hop as small polarons."}}, "run_times": {"this_property": ["r²SCAN+U single point with band energies, 5 runs (32 atoms, 112 k-points, spin-polarised): from 1.7 min (bands at 68 k-points) to 10 min (bands at 320 k-points) on 16 vCPUs, summing to 29 min.", "BoltzTraP2, band interpolation and Boltzmann transport (32 atoms, 11 bands, 303 irreducible k-points): 4 s on 4 vCPUs (AMD EPYC).", "Together these used 7.8 vCPU-hours."]}}